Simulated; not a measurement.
{"formula": "CaLaY2Se4", "space_group": "P2/m", "property": "Bader charges", "method": {"name": "r²SCAN+rVV10, with Bader's analysis of the density", "program": "our DFT code", "known_error": "In our tests on over 100 crystals, our DFT code's and VASP's mean charges of an element differed by 0.01 e in the median, and by about 0.3 e at most, in perchlorates, where our DFT code's match a calculation with all the electrons."}, "notes": ["A Bader charge is not an oxidation state: in a salt it's usually smaller, and in an alloy it also counts how the atoms share the space.", "Our own script averages the atoms' charges, and gives any maximum of the density on a bond between two like atoms of a non-metal or metalloid to those atoms.", "Electrons between the atoms, as in an electride, count as an atom's unless the density has a maximum there."], "structure": {"cell": {"a": 7.19, "b": 4.124, "c": 7.193, "beta": 109.19}, "sites": [["Ca", "1a", 0, 0, 0], ["La", "1f", 0, 0.5, 0.5], ["Y", "1e", 0.5, 0.5, 0], ["Y", "1g", 0.5, 0, 0.5], ["Se", "2m", 0.263, 0, 0.7618], ["Se", "2n", 0.2585, 0.5, 0.2462]], "relaxed_in": "r²SCAN+rVV10", "starting_structure": "a calculated one from the Alexandria database"}, "values": {"mean_charges_e": {"Ca": 1.42, "La": 1.5, "Y": 1.73, "Se": -1.6}, "mean_basin_volumes_Å3": {"Ca": 13.8, "La": 23.0, "Y": 16.2, "Se": 33.0}}, "ground_state": {"method": "r²SCAN+rVV10", "program": "our DFT code", "energy_above_hull_meV_per_atom": 22, "magnetic_order": "none"}, "run_times": {"this_property": ["Our DFT code, r²SCAN+rVV10 single point with Bader charges (8 atoms, 420 k-points): 15 s on 16 vCPUs (AMD EPYC)."]}}